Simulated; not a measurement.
{"case": "F as an interstitial at the interface of Y₃Si₅(0001) on Si(111)", "method": "The results below are calculated by density functional theory, and not measured. Each follows the name of its functional. The learned potential PET-MAD relaxed 184 starting structures. From its lowest, the roomiest holes and displacements of the best, r²SCAN in our DFT code (PAW, 500 eV, Gaussian smearing of 0.1 eV) relaxed 25 to 0.02 eV/Å on a shifted 3×2 k-mesh, and gave the listed sites' values on 6×4. The slab has a dipole correction. Its two ends are held, at the distance that PET-MAD's relaxation or else the clean cell gave, unless r²SCAN's stress across it was over 0.3 GPa and so reset that. HSE06, also in our DFT code, ran on the whole cell at r²SCAN's structures. Its value is its difference from r²SCAN on 4×3, added to r²SCAN's. Taking that on 3×2 instead moves the energies and shifts that are given by up to 0.03 eV. For 1 of HSE06's sites our DFT code warned that a state with a gap or unpaired electrons might lie lower, which wasn't pursued. Band edges are the bulk crystal's in the same functional, placed in the cell by the potential at its atoms. For the lower density, only each region's lowest site, and any undistorted rival of a distorted one, were relaxed again by r²SCAN in a wider cell, with spin where they had it and values on 3×3. The meshes leave a change of under about 0.03 eV between the densities unresolved. A site has spin only where a moment is given. Nothing has spin–orbit coupling.", "check_against_measurements": "This method failed its check against measurements: r²SCAN missed 14 segregation and partition energies at silicides and germanides by 0.46 eV (root mean square), against 0.28 eV for guessing zero, though nearly all of those rest on one study each and about half weren't at equilibrium. Its shifts at the lowest site missed 22 measured changes in the effective barrier, mostly at unknown densities of dopant, by 0.26 eV, against 0.29 eV for guessing no change, and had the right sign for only 11 of the 15 that were 0.1 eV or more. No measurement tested the segregation energy from the semiconductor's interior, which site is lowest, the barriers themselves, or any value in HSE06 or at the lower density.", "numerical_checks": "In 24 cases at contacts, r²SCAN single points in VASP came within 0.08 eV of our DFT code's for one segregation energy each and any shift, and a finer k-mesh moved those by up to 0.04 eV. A longer search found no lower site for that energy but for a form of Se in Si that only a dense sheet can take. A slab thinner by a fifth moved four dopants' energies at one contact by up to 0.07 eV from the semiconductor's interior and 0.13 eV from the metal's.", "limits": "This is one ordered interface at 0 K, with one dopant atom in each cell. It has no steps, dislocations, vacancies, clusters or second phases, which can dominate a real sample, and nothing tests whether so much of the dopant would dissolve.", "interface": "Calculated figures here are r²SCAN's, unless another method is named. Y₃Si₅ (AlB₂ type with ordered vacancies, space group P-62m, with a = 6.64 and c = 4.16 Å before straining) is laid with its (0001) face on Si(111), and its [−1 0 1 0] direction along the semiconductor's [1 0 −1]. The semiconductor has r²SCAN's own lattice, and the contact is strained to fit it, by +0.4% both along that direction and across it. This orientation was picked because it fits a small cell, and needn't be the one in which a real film grows. The Si ends in a plane of 6 Si. The next plane has 6 Y, and the one over it 10 Si. The bonds from the semiconductor to the contact, up to 1.2 times the sum of the covalent radii, are 24 Si–Y of 3.02 to 3.09 Å. The slab has 29 Å of the semiconductor under 14 Å of the contact. The contact's far face is held on the strained crystal's sites, and is bare. Hydrogen closes every bond of the semiconductor's far face. The learned potential PET-MAD searched over where each crystal ends and how the two lie, with single atoms of Y and Si added or removed, and r²SCAN relaxed 4 of its lowest structures. The lowest of those was taken. Short anneals with that potential then found no lower arrangement of the same atoms. The search may have missed a lower structure, and kept only abrupt ones, so any mixing or further reaction of the two crystals is left out. The structure wasn't compared with a measured one.", "definitions": "The segregation energy is that of the cell with F on the lowest site found at the interface, less that with it on the lowest found in one side's interior, both as an interstitial. It is negative where the dopant prefers the interface, which reaches from about 3.1 Å under the boundary to 4.1 Å over it. The boundary is the height at which Si, below, meets Y₃Si₅. The energies in sites count from that lowest site at the interface. Every cell is neutral and has one dopant, so in an interior too the dopants form a sheet. Its carriers can pass to the other side, 1 to 2 nm away, so that reference isn't a bulk crystal's at a set Fermi level. The shift is the doped cell's barrier for electrons less the clean cell's, from the electrostatic potential at the deep atoms of each side, so that it includes any band bending in the first 1 to 2 nm. The barrier for holes changes by as much the other way. A barrier lies between the Fermi level and a band edge of bulk Si, and is negative where the Fermi level is in that band. F was also tried in place of Si or Y, with DFT only where the potential put that near the lowest. Sites that replace different atoms are compared at the chemical potentials that the crystals Si and Y₃Si₅ set.", "dopant_density_in_1e14_per_cm2": 1.3, "segregation_energy_eV": {"from the interior of Si": {"r2SCAN": -3.5, "HSE06": -3.44}, "from the interior of Y₃Si₅": {"r2SCAN": -1.01, "HSE06": -1.1}}, "electron_barrier_shift_eV": {"r2SCAN": -0.01, "HSE06": -0.01}, "lowest_site_at_the_interface": {"relaxed_in": "r2SCAN", "place": "the interface", "sort": "as an interstitial", "height_over_the_boundary_A": 0.7, "neighbours": "3 Y at 2.25 Å"}, "partition_energy_eV": {"inside Y₃Si₅ less inside Si": {"r2SCAN": -2.49, "HSE06": -2.34}}, "barriers_eV": {"r2SCAN": {"clean": {"for electrons": 0.1, "for holes": 0.68}, "doped": {"for electrons": 0.09, "for holes": 0.69}}, "HSE06": {"clean": {"for electrons": 0.19, "for holes": 0.96}, "doped": {"for electrons": 0.18, "for holes": 0.97}}}, "at_a_lower_density_in_r2SCAN": {"dopant_density_in_1e14_per_cm2": 0.65, "segregation_energy_eV": {"from the interior of Si": -3.52, "from the interior of Y₃Si₅": -1.01}, "electron_barrier_shift_eV": 0.0, "neighbours_at_the_interface": "3 Y at 2.24 to 2.25 Å"}, "sites": [{"relaxed_in": "r2SCAN", "place": "the interior of Si", "sort": "as an interstitial", "height_over_the_boundary_A": -15.7, "neighbours": "2 Si at 1.76 Å", "counts_as_the_interface": false, "energy_eV": {"r2SCAN": 3.5, "HSE06": 3.44}, "raises_the_upper_ends_levels_against_the_lowers_by_eV": {"r2SCAN": 0.16}}, {"relaxed_in": "r2SCAN", "place": "the interior of Si", "sort": "as an interstitial", "height_over_the_boundary_A": -14.1, "neighbours": "2 Si at 1.76 Å", "counts_as_the_interface": false, "energy_eV": {"r2SCAN": 3.52}, "raises_the_upper_ends_levels_against_the_lowers_by_eV": {"r2SCAN": 0.15}}, {"relaxed_in": "r2SCAN", "place": "the interface", "sort": "as an interstitial", "height_over_the_boundary_A": -2.5, "neighbours": "1 Si at 1.81 Å", "counts_as_the_interface": true, "energy_eV": {"r2SCAN": 2.9}, "electron_barrier_shift_eV": {"r2SCAN": 0.27}}, {"relaxed_in": "r2SCAN", "place": "the interface", "sort": "as an interstitial", "height_over_the_boundary_A": -2.5, "neighbours": "1 Si at 1.81 Å", "counts_as_the_interface": true, "energy_eV": {"r2SCAN": 2.89}, "electron_barrier_shift_eV": {"r2SCAN": 0.27}}, {"relaxed_in": "r2SCAN", "place": "the interface", "sort": "as an interstitial", "height_over_the_boundary_A": 0.5, "neighbours": "3 Y at 2.25 to 2.26 Å", "counts_as_the_interface": true, "energy_eV": {"r2SCAN": 0.89}, "electron_barrier_shift_eV": {"r2SCAN": 0.05}}, {"relaxed_in": "r2SCAN", "place": "the interface", "sort": "as an interstitial", "height_over_the_boundary_A": 0.7, "neighbours": "3 Y at 2.25 Å", "counts_as_the_interface": true, "energy_eV": {"r2SCAN": 0.0, "HSE06": 0.0}, "electron_barrier_shift_eV": {"r2SCAN": -0.01, "HSE06": -0.01}}, {"relaxed_in": "r2SCAN", "place": "the interior of Y₃Si₅", "sort": "as an interstitial", "height_over_the_boundary_A": 9.3, "neighbours": "3 Y at 2.25 Å", "counts_as_the_interface": false, "energy_eV": {"r2SCAN": 1.01, "HSE06": 1.1}}], "change_in_an_electrons_potential_energy": {"about": "In r²SCAN, with the dopant on that lowest site: the median over the other atoms in slices of 4 Å, against the deep atoms of Si.", "height_over_the_boundary_A": [-30, -27, -22, -17, -14, -10, -6, -2, 2, 6, 11, 15], "eV": [0.0, 0.0, 0.0, 0.0, 0.0, 0.0, 0.0, 0.02, -0.02, 0.01, 0.01, 0.01]}, "structures": {"about": "Cartesian positions in Å, both relaxed in r²SCAN. The doped one has the lowest site at the interface, and began from PET-MAD's relaxed structure. Atoms count from 1.", "cell": [[0.0, 6.6678, 0.0], [-11.5489, 0.0, 0.0], [0.0, 0.0, 60.2262]], "boundary_z": 38.19, "held_atoms": [1, 2, 8, 9, 15, 16, 22, 23, 29, 30, 36, 37, 43, 44, 45, 46, 47, 48, 162, 163, 164, 165, 166, 167, 168, 169, 183, 184, 185, 186, 187, 188, 189, 190], "clean": ["Si -1.926 3.339 7.995", "Si -0.001 4.450 8.755", "Si 0.000 4.450 11.110", "Si -9.624 5.561 11.897", "Si -9.623 5.561 14.254", "Si -7.699 0.004 15.040", "Si -7.698 0.004 17.397", "Si -3.851 0.005 7.995", "Si -1.926 1.116 8.755", "Si -1.925 1.116 11.110", "Si 0.000 2.227 11.897", "Si 0.001 2.227 14.254", "Si -9.623 3.338 15.040", "Si -9.623 3.338 17.397", "Si -9.625 3.339 7.995", "Si -7.700 4.450 8.755", "Si -7.699 4.450 11.110", "Si -5.774 5.561 11.897", "Si -5.774 5.561 14.254", "Si -3.849 0.004 15.040", "Si -3.848 0.004 17.397", "Si -0.001 0.005 7.995", "Si -9.625 1.116 8.755", "Si -9.624 1.116 11.110", "Si -7.699 2.227 11.897", "Si -7.699 2.227 14.254", "Si -5.774 3.338 15.040", "Si -5.773 3.338 17.397", "Si -5.775 3.339 7.995", "Si -3.850 4.450 8.755", "Si -3.850 4.450 11.110", "Si -1.925 5.561 11.897", "Si -1.924 5.561 14.254", "Si 0.001 0.004 15.040", "Si 0.001 0.004 17.397", "Si -7.700 0.005 7.995", "Si -5.776 1.116 8.755", "Si -5.775 1.116 11.110", "Si -3.850 2.227 11.897", "Si -3.849 2.227 14.254", "Si -1.924 3.338 15.040", "Si -1.923 3.338 17.397", "H -1.925 3.338 6.500", "H -3.851 0.006 6.500", "H -9.625 3.338 6.500", "H -0.001 0.005 6.500", "H -5.775 3.339 6.500", "H -7.701 0.005 6.500", "Si -5.773 1.115 18.184", "Si -5.772 1.115 20.541", "Si -3.848 2.226 21.327", "Si -3.847 2.226 23.685", "Si -1.922 3.337 24.471", "Si -1.921 3.337 26.828", "Si 0.004 4.448 27.614", "Si -11.545 4.448 29.972", "Si -9.620 5.558 30.758", "Si -7.698 4.449 18.184", "Si -7.697 4.449 20.541", "Si -5.772 5.560 21.327", "Si -5.772 5.560 23.685", "Si -3.847 0.003 24.471", "Si -3.846 0.003 26.829", "Si -1.921 1.114 27.614", "Si -1.921 1.114 29.972", "Si 0.004 2.225 30.758", "Si -1.923 1.115 18.184", "Si -1.923 1.115 20.541", "Si 0.002 2.226 21.327", "Si 0.003 2.226 23.685", "Si -9.621 3.337 24.471", "Si -9.621 3.337 26.829", "Si -7.696 4.448 27.614", "Si -7.695 4.448 29.972", "Si -5.770 5.558 30.758", "Si -3.848 4.449 18.184", "Si -3.848 4.449 20.541", "Si -1.923 5.560 21.327", "Si -1.922 5.560 23.685", "Si 0.003 0.003 24.471", "Si 0.003 0.003 26.829", "Si -9.621 1.114 27.614", "Si -9.620 1.114 29.972", "Si -7.695 2.225 30.756", "Si -9.623 1.115 18.184", "Si -9.622 1.115 20.541", "Si -7.697 2.226 21.327", "Si -7.697 2.226 23.685", "Si -5.772 3.337 24.471", "Si -5.771 3.337 26.829", "Si -3.846 4.448 27.614", "Si -3.846 4.447 29.972", "Si -1.921 5.559 30.756", "Si 0.001 4.449 18.184", "Si 0.002 4.449 20.541", "Si -9.622 5.560 21.327", "Si -9.621 5.560 23.685", "Si -7.696 0.003 24.471", "Si -7.696 0.003 26.828", "Si -5.771 1.114 27.614", "Si -5.770 1.114 29.972", "Si -3.846 2.225 30.758", "Si -5.770 5.557 33.117", "Si -3.844 6.668 33.892", "Si -3.843 6.671 36.235", "Si -1.920 1.111 37.129", "Si -1.920 5.558 33.113", "Si 0.004 6.668 33.892", "Si -11.545 6.671 36.235", "Si -9.614 1.116 37.134", "Si -3.845 2.224 33.117", "Si -1.920 3.336 33.891", "Si -1.920 3.338 36.233", "Si 0.000 4.450 37.134", "Y -11.506 0.024 39.259", "Y -3.881 0.023 39.259", "Y -1.919 3.292 39.259", "Si -9.343 1.272 41.312", "Si -6.043 1.271 41.312", "Si -1.919 0.796 41.310", "Si -3.844 2.220 41.227", "Si -11.543 2.221 41.227", "Y -11.438 0.060 43.353", "Y -3.948 0.059 43.353", "Y -1.919 3.213 43.356", "Si -11.544 2.224 33.117", "Si -9.618 3.334 33.892", "Si -9.618 3.337 36.235", "Si -7.694 4.445 37.129", "Si -7.695 2.224 33.113", "Si -5.771 3.334 33.892", "Si -5.770 3.337 36.235", "Si -3.839 4.450 37.134", "Si -9.620 5.557 33.117", "Si -7.695 0.002 33.891", "Si -7.694 0.004 36.233", "Si -5.774 1.116 37.134", "Y -5.732 3.357 39.259", "Y -9.656 3.358 39.259", "Y -7.694 6.626 39.259", "Si -3.569 4.605 41.312", "Si -0.269 4.606 41.312", "Si -7.694 4.129 41.310", "Si -9.618 5.555 41.227", "Si -5.769 5.554 41.227", "Y -5.664 3.393 43.353", "Y -9.723 3.394 43.353", "Y -7.693 6.547 43.356", "Si -3.569 4.603 45.432", "Si -0.268 4.604 45.432", "Si -7.693 4.135 45.438", "Si -9.620 5.554 45.422", "Si -5.766 5.553 45.422", "Y -5.667 3.388 47.500", "Y -9.718 3.389 47.500", "Y -7.692 6.550 47.497", "Si -3.565 4.604 49.577", "Si -0.271 4.605 49.577", "Si -7.692 4.119 49.581", "Si -9.618 5.551 49.599", "Si -5.767 5.551 49.599", "Y -5.673 3.384 51.653", "Y -9.710 3.384 51.653", "Y -7.692 6.556 51.653", "Si -3.569 4.599 53.726", "Si -0.265 4.599 53.726", "Si -7.692 4.126 53.726", "Si -9.617 5.553 53.726", "Si -5.767 5.553 53.726", "Si -9.343 1.270 45.432", "Si -6.042 1.269 45.432", "Si -1.918 0.801 45.438", "Si -3.845 2.219 45.422", "Si -11.540 2.220 45.422", "Y -11.441 0.055 47.500", "Y -3.944 0.055 47.500", "Y -1.918 3.217 47.497", "Si -9.339 1.271 49.577", "Si -6.045 1.270 49.577", "Si -1.917 0.785 49.581", "Si -3.843 2.217 49.599", "Si -11.541 2.217 49.599", "Y -11.447 0.050 51.653", "Y -3.936 0.050 51.653", "Y -1.917 3.222 51.653", "Si -9.344 1.265 53.726", "Si -6.040 1.265 53.726", "Si -1.917 0.792 53.726", "Si -3.842 2.219 53.726", "Si -11.541 2.219 53.726"], "doped": ["Si -1.926 3.339 7.927", "Si -0.001 4.450 8.686", "Si 0.000 4.450 11.042", "Si -9.624 5.561 11.830", "Si -9.623 5.561 14.187", "Si -7.698 0.004 14.974", "Si -7.697 0.005 17.332", "Si -3.851 0.005 7.927", "Si -1.926 1.116 8.687", "Si -1.925 1.116 11.042", "Si 0.000 2.227 11.830", "Si 0.001 2.227 14.187", "Si -9.623 3.338 14.974", "Si -9.622 3.338 17.332", "Si -9.625 3.339 7.927", "Si -7.700 4.450 8.686", "Si -7.699 4.450 11.042", "Si -5.774 5.561 11.830", "Si -5.773 5.561 14.187", "Si -3.848 0.004 14.974", "Si -3.847 0.005 17.332", "Si -0.001 0.005 7.927", "Si -9.625 1.116 8.687", "Si -9.624 1.116 11.042", "Si -7.699 2.227 11.830", "Si -7.698 2.227 14.187", "Si -5.773 3.338 14.974", "Si -5.772 3.338 17.332", "Si -5.775 3.339 7.927", "Si -3.850 4.450 8.686", "Si -3.849 4.450 11.042", "Si -1.924 5.561 11.830", "Si -1.924 5.561 14.187", "Si 0.001 0.004 14.974", "Si 0.002 0.005 17.332", "Si -7.700 0.005 7.927", "Si -5.776 1.116 8.687", "Si -5.775 1.116 11.042", "Si -3.849 2.227 11.830", "Si -3.849 2.227 14.187", "Si -1.924 3.338 14.974", "Si -1.923 3.338 17.332", "H -1.925 3.338 6.432", "H -3.851 0.006 6.432", "H -9.625 3.338 6.432", "H -0.001 0.005 6.432", "H -5.775 3.339 6.432", "H -7.701 0.005 6.432", "Si -5.772 1.115 18.119", "Si -5.771 1.116 20.477", "Si -3.846 2.227 21.265", "Si -3.846 2.227 23.623", "Si -1.921 3.339 24.409", "Si -1.920 3.339 26.768", "Si 0.006 4.449 27.556", "Si -11.542 4.449 29.916", "Si -9.619 5.560 30.707", "Si -7.697 4.449 18.119", "Si -7.696 4.449 20.477", "Si -5.771 5.560 21.264", "Si -5.770 5.560 23.622", "Si -3.845 0.003 24.408", "Si -3.843 0.003 26.765", "Si -1.920 1.116 27.551", "Si -1.919 1.118 29.908", "Si 0.005 2.224 30.701", "Si -1.923 1.116 18.119", "Si -1.922 1.116 20.477", "Si 0.003 2.227 21.265", "Si 0.004 2.227 23.623", "Si -9.620 3.338 24.410", "Si -9.619 3.338 26.769", "Si -7.694 4.450 27.557", "Si -7.693 4.450 29.916", "Si -5.768 5.560 30.707", "Si -3.847 4.449 18.119", "Si -3.847 4.449 20.477", "Si -1.922 5.560 21.262", "Si -1.921 5.560 23.620", "Si 0.004 0.003 24.408", "Si 0.004 0.003 26.765", "Si -9.621 1.113 27.551", "Si -9.622 1.111 29.908", "Si -7.693 2.219 30.681", "Si -9.622 1.115 18.119", "Si -9.621 1.116 20.477", "Si -7.696 2.227 21.264", "Si -7.695 2.227 23.622", "Si -5.770 3.338 24.410", "Si -5.770 3.338 26.769", "Si -3.845 4.449 27.556", "Si -3.845 4.449 29.916", "Si -1.919 5.565 30.693", "Si 0.002 4.449 18.119", "Si 0.003 4.449 20.477", "Si -9.621 5.560 21.264", "Si -9.620 5.560 23.622", "Si -7.695 0.004 24.408", "Si -7.694 0.004 26.767", "Si -5.767 1.113 27.551", "Si -5.765 1.111 29.908", "Si -3.843 2.224 30.701", "Si -5.766 5.558 33.071", "Si -3.837 6.670 33.850", "Si -3.836 6.677 36.200", "Si -1.916 1.197 37.062", "Si -1.918 5.569 33.049", "Si 0.002 6.670 33.850", "Si -11.546 6.677 36.200", "Si -9.620 1.108 37.108", "Si -3.841 2.225 33.062", "Si -1.918 3.354 33.827", "Si -1.918 3.383 36.169", "Si 0.071 4.418 37.040", "Y -11.546 -0.013 39.245", "Y -3.836 -0.014 39.245", "Y -1.915 3.334 39.256", "Si -9.253 1.304 41.305", "Si -6.128 1.301 41.305", "Si -1.916 0.917 41.368", "Si -3.902 2.194 41.206", "Si -11.479 2.195 41.205", "Y -11.431 0.058 43.352", "Y -3.950 0.057 43.352", "Y -1.916 3.231 43.344", "Si -11.544 2.225 33.062", "Si -9.605 3.324 33.821", "Si -9.587 3.310 36.161", "Si -7.692 4.438 37.083", "Si -7.692 2.213 33.032", "Si -5.780 3.324 33.821", "Si -5.797 3.310 36.161", "Si -3.906 4.419 37.041", "Si -9.618 5.558 33.070", "Si -7.692 0.003 33.846", "Si -7.692 0.000 36.194", "Si -5.763 1.108 37.108", "Y -5.726 3.369 39.234", "Y -9.657 3.370 39.233", "Y -7.691 6.613 39.214", "Si -3.696 4.543 41.354", "Si -0.137 4.544 41.354", "Si -7.692 4.104 41.297", "Si -9.569 5.583 41.216", "Si -5.813 5.581 41.216", "Y -5.679 3.391 43.358", "Y -9.704 3.392 43.358", "Y -7.691 6.543 43.375", "Si -3.573 4.605 45.427", "Si -0.261 4.605 45.427", "Si -7.691 4.146 45.452", "Si -9.620 5.555 45.425", "Si -5.763 5.555 45.424", "Y -5.662 3.388 47.497", "Y -9.720 3.388 47.497", "Y -7.691 6.551 47.495", "Si -3.561 4.606 49.577", "Si -0.273 4.606 49.577", "Si -7.691 4.117 49.583", "Si -9.618 5.551 49.597", "Si -5.764 5.551 49.597", "Y -5.673 3.384 51.653", "Y -9.710 3.384 51.653", "Y -7.692 6.556 51.653", "Si -3.569 4.599 53.726", "Si -0.265 4.599 53.726", "Si -7.692 4.126 53.726", "Si -9.617 5.553 53.726", "Si -5.767 5.553 53.726", "Si -9.347 1.263 45.436", "Si -6.036 1.263 45.436", "Si -1.917 0.791 45.429", "Si -3.839 2.218 45.407", "Si -11.543 2.218 45.407", "Y -11.441 0.056 47.498", "Y -3.941 0.056 47.498", "Y -1.917 3.218 47.490", "Si -9.339 1.271 49.576", "Si -6.044 1.271 49.577", "Si -1.917 0.782 49.580", "Si -3.842 2.218 49.596", "Si -11.540 2.218 49.596", "Y -11.447 0.050 51.653", "Y -3.936 0.050 51.653", "Y -1.917 3.222 51.653", "Si -9.344 1.265 53.726", "Si -6.040 1.265 53.726", "Si -1.917 0.792 53.726", "Si -3.842 2.219 53.726", "Si -11.541 2.219 53.726", "F -1.916 -1.116 38.867"]}, "run_times": ["r²SCAN relaxation in our DFT code, 27 runs (190 to 191 atoms): 155 to 870 s each on 16 vCPUs (AMD EPYC).", "search of the dopant's sites with the learned potential PET-MAD (190 atoms): 472 s on 16 vCPUs (AMD EPYC).", "r²SCAN single point in our DFT code, 20 runs (2 to 191 atoms): 3 to 520 s each on 16 vCPUs (AMD EPYC).", "run in our DFT code that needed a larger machine, 2 runs (191 atoms): 502 to 591 s each on 32 vCPUs (AMD EPYC).", "r²SCAN single point in our DFT code, 2 runs (191 atoms): 1,443 to 1,661 s each on 60 vCPUs (Intel Xeon).", "HSE06 single point in our DFT code, 4 runs (190 to 191 atoms): 321 to 471 s each on 60 vCPUs (Intel Xeon).", "HSE06 single point in our DFT code, 4 runs (190 to 191 atoms): 181 to 215 s each on 32 vCPUs (AMD EPYC).", "r²SCAN relaxation in our DFT code, 4 runs (380 to 381 atoms): 235 to 444 s each on 32 vCPUs (AMD EPYC).", "r²SCAN single point in our DFT code, 4 runs (380 to 381 atoms): 298 to 409 s each on 32 vCPUs (AMD EPYC).", "r²SCAN band edges of a bulk crystal in our DFT code, 2 runs (2 atoms): 5 s each on 16 vCPUs (AMD EPYC).", "HSE06 band edges of a bulk crystal in our DFT code (2 atoms): 7 s on 16 vCPUs (AMD EPYC)."]}